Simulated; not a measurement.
{"formula": "Ni2TiAl", "space_group": "Fm-3m", "property": "thermal expansion", "method": {"name": "the quasi-harmonic approximation to first order (Grüneisen's relation), by finite displacements in r²SCAN", "program": "The DFT code for the forces and stresses, with our own scripts for the phonons and their sums", "known_error": "In our test of r²SCAN on 24 metals, mostly elements, the mean coefficient near 300 K was typically 10% from the measured one, and nine in ten were within 27%."}, "notes": ["The phonons are frozen waves at 3 special wavevectors, in supercells of up to 16 atoms, with the crystal pulled and pushed by up to 0.8%.", "The modes and the stiffness are kept as at 0 K, so above 300 K a real crystal's coefficient usually rises further than these do.", "The full quasi-harmonic approximation, which lets the crystal soften as it swells, is no surer than the first order. Here the full approximation takes each frequency as a straight line in the strain. In our test on seven cubic crystals, a fifth to a third of its rise over the first-order value came from that simplification.", "In our test, a finer set of wavevectors typically moved the Grüneisen parameter of a group of modes by under 0.1, but by up to 0.4, and its mean frequency by up to 6%.", "The listed modes are at the volume of 0 K, and their Grüneisen parameters are for pressure from all sides. A single mode's is less sure than a group's, above all at a low frequency.", "Left out are defects, melting and other changes of phase, and any anharmonicity beyond the modes' shift with strain.", "In our test the first-order coefficient in plain r²SCAN was 15% too low for Ti, and 11% for Cu.", "A mean coefficient is over the directions, and at one temperature unless a range is named. The bulk moduli are Reuss's bound. Those at 0 and 300 K are the static lattice's at those temperatures' volumes, so they have only the softening that comes from swelling. The modes are grouped by frequency, and their Grüneisen parameters are weighted by heat capacity. Those, the thermal pressures and any compliances are at the volume of 0 K with zero-point motion, and the mean coefficient is the thermal pressure over three times the modulus there.", "Wavevectors q are in the reciprocal axes of the conventional cell."], "values": {"mean_linear_expansion_at_300_K_1e-6_per_K": 10.8, "mean_linear_expansion_by_temperature_1e-6_per_K": {"100 K": 6.4, "200 K": 9.8, "300 K": 10.8, "400 K": 11.3, "500 K": 11.5, "700 K": 11.7, "1000 K": 11.9, "1300 K": 12.1}, "mean_linear_expansion_from_300_to_1000_K_1e-6_per_K": 11.6, "fully_quasi_harmonic_expansion_at_300_K_1e-6_per_K": 11.4, "electrons_part_of_expansion_1e-6_per_K": 0.1, "mean_gruneisen_parameter_at_300_K": 1.87, "mean_frequency_by_third_of_the_modes_cm-1": {"lowest": 113, "middle": 192, "highest": 310}, "gruneisen_parameter_by_third_of_the_modes": {"lowest": 2.1, "middle": 1.8, "highest": 1.8}, "part_of_mean_expansion_by_third_of_the_modes_1e-6_per_K": {"lowest": 4.1, "middle": 3.5, "highest": 3.1}, "thermal_pressure_at_300_K_MPa_per_K": 5.7, "zero_point_swelling_percent_of_volume": 0.51, "volume_at_300_K_Å3_per_atom": 12.64, "density_at_300_K_g_per_cm3": 6.31, "static_bulk_modulus_GPa": 180, "bulk_modulus_at_0_K_GPa": 177, "bulk_modulus_at_300_K_GPa": 173, "heat_capacity_at_constant_pressure_at_300_K_J_per_K_mol_atoms": 23.7, "specific_heat_at_300_K_J_per_g_K": 0.494, "electrons_part_of_heat_capacity_J_per_K_mol_atoms": 0.6, "calculated_wavevectors": [{"at": "q = (1/2, 0, 0)", "percent_of_zone": 25.0, "modes_as_cm-1_and_gruneisen_parameter": [[103, 1.9], [103, 1.9], [123, 2.4], [123, 2.4], [131, 2.7], [132, 2.0], [240, 1.84], [240, 1.84], [254, 1.75], [318, 1.71], [331, 1.81], [331, 1.81]]}, {"at": "q = (1/2, 1/2, 0)", "percent_of_zone": 50.0, "modes_as_cm-1_and_gruneisen_parameter": [[53, 1.2], [122, 2.0], [127, 1.9], [128, 2.8], [140, 1.6], [165, 2.0], [226, 1.8], [254, 1.89], [263, 1.86], [315, 1.8], [317, 1.67], [337, 1.79]]}, {"at": "W", "percent_of_zone": 25.0, "modes_as_cm-1_and_gruneisen_parameter": [[120, 2.0], [120, 2.0], [125, 1.9], [149, 1.7], [154, 2.0], [165, 1.8], [215, 1.57], [215, 1.57], [258, 2.01], [320, 1.79], [345, 1.77], [345, 1.77]]}]}, "measured": ["Measured: density 6.38 g/cm³ (DO3)."], "structure": {"cell": {"a": 5.847}, "sites": [["Ni", "8c", 0.25, 0.25, 0.25], ["Ti", "4a", 0, 0, 0], ["Al", "4b", 0.5, 0.5, 0.5]], "relaxed_in": "r²SCAN", "starting_structure": "a calculated one from the Materials Project"}, "ground_state": {"method": "r²SCAN", "program": "dft", "energy_above_hull_meV_per_atom": 0, "magnetic_order": "none"}, "notes_on_the_results": {"notes": ["The wavevectors were chosen by the learned potentials PET-OMAD and PET-MAD, which give 13.0 and 13.2 × 10⁻⁶/K for the mean coefficient at 300 K, on structures that the potentials relaxed and DFT didn't. In our tests such a set typically missed a denser one's mean coefficient by 1%, and one time in ten by 4%.", "No mode at these wavevectors has a negative Grüneisen parameter.", "In DFT the crystal has no imaginary mode at the wavevectors that were calculated for these numbers, near the volume that zero-point motion gives it. The electrons are smeared by 0.25 eV, which can hide an instability that comes from states near the Fermi level. The crystal is stable throughout the zone in the learned potentials PET-OMAD, PET-MAD and PET-OMat, on structures that the potentials relaxed and DFT didn't.", "A separate calculation of its harmonic spectrum, by frozen waves, found no imaginary mode at its own wavevectors."]}, "run_times": {"this_property": ["The learned potential PET-OMAD, relaxation, and quasi-harmonic phonons in supercells (4-atom unit cell): 30 s on 4 vCPUs (AMD EPYC).", "The learned potential PET-MAD, relaxation, and quasi-harmonic phonons in supercells (4-atom unit cell): 43 s on 4 vCPUs (AMD EPYC).", "The learned potential PET-OMat, relaxation, and quasi-harmonic phonons in supercells (4-atom unit cell): 29 s on 4 vCPUs (AMD EPYC).", "r²SCAN single point, 6 runs (4 atoms, 14×14×14 k-mesh): 5 to 11 s each on 4 vCPUs (AMD EPYC), summing to 49 s.", "r²SCAN single point, 10 runs (16 atoms): from 17 s (128 k-points) to 25 s (150 k-points) on 16 vCPUs (AMD EPYC), summing to 3.6 min.", "Together these used 67 vCPU-minutes."]}}